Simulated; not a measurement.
{"formula": "Lu(OH)2Br", "space_group": "P2_1/m", "property": "relaxed structure and formation energy", "method": {"name": "r²SCAN+rVV10", "program": "dft", "known_error": "On layered crystals in our tests, it missed measured formation enthalpies by 0.08 eV per atom and volumes by 1.9% on average. Its competing phases and elements may have used any of our builds. Put on one zero, their energies agreed within 0.13 meV per atom in nine of ten, but about one magnetic run in fifty ended in another state."}, "notes": ["A learned potential took the relaxation's first steps, and DFT finished it. No distortion of lower symmetry was looked for, except any that an order of spins or orbitals brings, so the crystal may be unstable against one.", "The hull is built from a list of measured and predicted phases of these elements, in the same method. Most of those were relaxed by a learned potential and then loosely by DFT, which in a few left the potential's cell as it was.", "The formation energy leaves out zero-point energy, which matters with so much hydrogen.", "A label such as O1 counts that element's sites, in the structure's order.", "The gap in r²SCAN+rVV10 is typically 20 to 30% too narrow, by our tests."], "structure": {"cell": {"a": 6.172, "b": 3.565, "c": 6.832, "beta": 105.12}, "sites": [["Lu", "2e", 0.2203, 0.25, 0.4002], ["O", "2e", 0.0431, 0.25, 0.6529], ["O", "2e", 0.6068, 0.25, 0.4154], ["H", "2e", 0.1308, 0.25, 0.7932], ["H", "2e", 0.6244, 0.25, 0.2785], ["Br", "2e", 0.7228, 0.25, 0.9227]], "relaxed_in": "r²SCAN+rVV10", "before_relaxation": {"source": "a calculated one, made by putting other elements into a structure from the Materials Project or the Crystallography Open Database and relaxing it with the learned potential PET-OMat", "space_group": "P2_1/m", "cell": {"a": 6.222, "b": 3.564, "c": 6.914, "beta": 103.73}, "sites": [["Lu", "2e", 0.2239, 0.25, 0.4046], ["O", "2e", 0.0384, 0.25, 0.6502], ["O", "2e", 0.6065, 0.25, 0.4143], ["H", "2e", 0.1192, 0.25, 0.7906], ["H", "2e", 0.6241, 0.25, 0.277], ["Br", "2e", 0.7259, 0.25, 0.9226]]}}, "values": {"formation_energy_eV_per_atom": -2.181, "energy_above_hull_meV_per_atom": 0, "cohesive_energy_eV_per_atom": 4.92, "band_gap_eV": 4.52, "gap_is_direct": true, "least_direct_gap_eV": 4.52, "density_g_per_cm3": 6.61, "volume_Å3_per_atom": 12.09, "magnetic_order": "none", "dimensions_of_bonding": 2, "is_polar": false, "nearest_neighbours_Å": {"O–H": 0.97, "Lu–O": 2.27, "H–Br": 2.62}, "neighbours": {"Lu": "6 O at 2.27 to 2.38 Å and 2 Br at 2.93 Å [1 more Br at 3.85 Å]", "O1": "1 H at 0.97 Å and 3 Lu (1 at 2.27 and 2 at 2.38 Å)", "O2": "1 H at 0.97 Å and 3 Lu (2 at 2.28 and 1 at 2.36 Å)", "H1": "1 O at 0.97 Å, facing 2 Br at 2.62 Å (O–H···Br 137°)", "H2": "1 O at 0.97 Å, facing 1 Br at 2.66 Å (O–H···Br 173°)", "Br": "3 H (2 at 2.62 and 1 at 2.66 Å) (bonded to other atoms) and 2 Lu at 2.93 Å (Lu–Br–Lu 75°)"}, "shortest_distances_of_other_pairs_Å": {"Lu–Lu": 3.56}, "lowest_mixture_of_other_formulas": [{"formula": "Lu(OH)Br2·5H2O", "space_group": "P-1", "share_of_atoms": 0.556, "formation_energy_eV_per_atom": -1.369, "structure_is_by_analogy": true}, {"formula": "LuOBr", "space_group": "R-3m", "share_of_atoms": 0.333, "formation_energy_eV_per_atom": -3.192, "structure_is_from": "Alexandria"}, {"formula": "LuO(OH)", "space_group": "P2_1", "share_of_atoms": 0.111, "formation_energy_eV_per_atom": -2.893, "structure_is_from": "the Materials Project"}], "energy_above_that_mixture_meV_per_atom": -35}, "notes_on_the_results": {"notes": ["Through its 6 O and 2 Br, Lu shares faces with 2 Lu, and edges with 4 Lu.", "The strongest bonds, judged by their lengths, form layers, and the shortest contact between those is H–Br at 2.62 Å. Between atoms other than H it is O–Br at 3.39 Å.", "The formation energy is relative to hcp Lu (ferromagnetic in r²SCAN+rVV10, unlike the real metal; the moments lower that metal by about 25 meV per Lu atom), O₂ molecules, H₂ molecules and solid Br₂.", "The LuOBr in the mixture lies 13 meV per atom below a measured form, which is in space group P4/nmm (COD 2214421).", "Another structure of this formula, one built by analogy with a form of LuO₂H₂Cl, in space group Pnma, is level with the crystal, and has nearly the same volume.", "No moments survive from a start with parallel spins.", "The band gap is direct, at Γ."]}, "run_times": {"relaxation_and_ground_state": ["r²SCAN+rVV10 single point (12 atoms, 72 k-points, spin-polarised): 16 s on 4 vCPUs (Intel Xeon).", "r²SCAN+rVV10 relaxation, 2 runs (12 atoms): 7 s (270 k-points, 2 steps) and 10 s (72 k-points, 8 steps) on 16 vCPUs (AMD EPYC).", "r²SCAN+rVV10 single point with band energies (12 atoms, 72 k-points, bands at 133 k-points): 10 s on 16 vCPUs (AMD EPYC).", "r²SCAN+rVV10 single point with band energies (12 atoms, 72 k-points, bands at 5 k-points): 7 s on 4 vCPUs (AMD EPYC).", "Together these used 8.7 vCPU-minutes."]}}